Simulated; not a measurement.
{"formula": "Ti2NbNi2Zn2", "space_group": "R-3m", "property": "optical response and colour of a metal", "method": {"name": "r²SCAN", "program": "dft", "known_error": "In our tests on 21 metals, its reflectance near 633 nm missed the measured one by 4 percentage points in the median, but by 19 to 28 in copper, TiN and AuAl₂, and in an earlier test by 38 in VN."}, "notes": ["The spectrum is that of independent particles, without local fields or spin–orbit coupling. The free electrons' damping isn't calculated, but taken as 0.1 eV. The transitions between bands are smeared by 0.1 eV, and their lifetimes, which would smooth peaks and dips, are left out.", "A reflectance is a flat surface's at normal incidence, and the colour is that of its mirror reflection in daylight. They and ε are means over polarisations. The film is free-standing and has that mean ε, and the sunlight is AM1.5G. The sphere is far smaller than the wavelength, and a value for a range is a mean over photon energy.", "The lowest plasmon is taken as the first energy at which ε₁ rises through zero with an ε₂ under 2, or under 5 if that zero is sharp. The strongest peak of energy loss can lie far higher. Over 8 eV ε₁ often grazes zero, so the plasmon can be many eV wide, and another zero could have counted. Its energy hasn't been tested against measurement."], "values": {"unscreened_plasma_energy_of_free_electrons_eV": 3.52, "least_unscreened_plasma_energy_over_polarisations_eV": 3.44, "polarisation_of_plasmon_and_onset": "none, as they are those of the mean ε", "lowest_plasmon_eV": 13.96, "interband_onset_eV": null, "reflectance_percent": {"450 nm": 52, "550 nm": 52, "633 nm": 51, "650 nm": 51}, "permittivity_at_633_nm": {"ε1": 2.8, "ε2": 20}, "interband_ε2": {"0.5 eV": 87, "0.75 eV": 68, "1 eV": 38, "1.25 eV": 34, "1.5 eV": 28, "2 eV": 20, "3 eV": 17, "5 eV": 9.2}, "colour_CIELAB": {"L*": 77, "a*": 0, "b*": -1, "C*": 1}, "sunlight_absorbed_by_an_opaque_piece_percent": 41, "daylight_through_a_10_nm_film_percent": 22, "width_of_hyperbolic_range_eV": 0.0, "absorption_of_a_small_sphere_in_water_um2_per_um3": {"400 to 700 nm": 13, "700 to 1350 nm": 5.1}, "mean_interband_ε2_from_800_to_2500_nm": 48}, "structure": {"cell": {"a": 4.21, "c": 19.847}, "sites": [["Ti", "6c", 0, 0, 0.3977], ["Nb", "3a", 0, 0, 0], ["Ni", "6c", 0, 0, 0.2598], ["Zn", "6c", 0, 0, 0.1382]], "relaxed_in": "r²SCAN", "starting_structure": "a calculated one from the Alexandria database"}, "ground_state": {"method": "r²SCAN", "program": "dft", "energy_above_hull_meV_per_atom": 120, "magnetic_order": "none"}, "notes_on_the_results": {"notes": ["The free electrons' plasma energy is 3.52 eV (3.4 across c and 3.7 along c). The mean ε₁ first rises through zero at 1.80 eV, but with an ε₂ of 19 that is too damped to count as a plasmon. The lowest zero that is sharp, or has little loss, is the plasmon at 13.96 eV.", "The mean ε₂ of the transitions between bands is already over 1 at 0.3 eV, the lowest energy that is looked at, so no onset is given. A clear window, in which it stays under 1 just above the plasmon, is looked for only where the plasmon lies under 5 eV.", "At 633 nm, depending on the polarisation, it reflects 54% across c and 44% along c, a contrast of 10 points.", "The absorption of a small sphere of it in water has no strong, clear peak between 0.5 and 5 eV, but rises to 58 μm² per μm³ by 5 eV. The sphere's plasmon needs ε₁ near −3.5 and a small ε₂.", "From 2.53 eV to 3.26 eV, ε₁ is negative for one polarisation and positive for another, and that is the widest of several such stretches. But to count as hyperbolic it has to be larger in size than ε₂ in both, and no such range is 0.05 eV wide. Within that stretch it comes nearest at 2.72 eV, where ε is −2.7 + 20i across c and 3.9 + 15i along c."]}, "run_times": {"this_property": ["r²SCAN single point with independent-particle optics (7 atoms, 700 k-points, 175-point k-mesh for the optics, 107 bands, k·p interpolation between the k-points): 72 s on 4 vCPUs (AMD EPYC)."]}}